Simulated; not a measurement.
{"formula": "Ca2La7", "space_group": "P-31m", "property": "altermagnetism and spin splitting", "method": {"name": "r²SCAN", "program": "dft", "known_error": "Its classing of a given order agreed with a second analysis for all 137 antiferromagnets in our tests, so it is as sure as the calculated order and structure."}, "notes": ["The remaining notes are on the crystal's structure and ground state.", "r²SCAN can give a metal moments that are too large, or that the real one lacks, and can choose the wrong order."], "caution": "The crystal's structure or ground state is in some doubt; see the notes after the results.", "structure": {"cell": {"a": 6.65, "c": 9.389}, "sites": [["Ca", "2c", "1/3", "2/3", 0], ["La", "1a", 0, 0, 0], ["La", "6k", 0.3294, 0, 0.3393]], "relaxed_in": "r²SCAN", "starting_structure": "a calculated one from the Alexandria database"}, "values": {"is_altermagnet": false, "largest_spin_moment_within_a_sphere_μB": 0.59}, "ground_state": {"method": "r²SCAN", "program": "dft", "energy_above_hull_meV_per_atom": 20, "magnetic_order": "antiferromagnetic"}, "notes_on_the_results": {"notes": ["In the calculated order, spins are parallel out to 6.65 Å, and opposed in half of the La1–La1 pairs at 9.39 Å and in 1/3 at 11.51 Å. An element's sites are numbered as they come in the structure. The real crystal's pattern can be another.", "It isn't an altermagnet, since a translation takes one spin's atoms to the other's, which makes the two spins' bands the same at every k-point. None of the orders that were searched is one.", "The remaining notes are on the crystal's structure and ground state.", "In its magnetic order, a distortion shifts atoms by up to 0.08 Å, which is averaged out in the structure that is given."]}}